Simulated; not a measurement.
{"formula": "Sr2MgS3", "space_group": "Pnma", "property": "orbital make-up of the electronic states", "method": {"name": "r²SCAN, with Löwdin's projections of the states", "program": "our DFT code", "known_error": "In our tests on 61 crystals, our DFT code and VASP agreed within 0.05 eV on a centre and 1 point on a share nine times in ten, but another choice of orbitals often changes a share by 10 to 60% of itself, and typically moves a centre by 0.1 eV, or by 0.3 for an early metal's d and 0.7 for a metal's p."}, "notes": ["Our DFT code projects the states on free atoms' orbitals, made orthogonal by Löwdin's method, and our own script averages over energy, so counts and shares are approximate.", "A shell's centre is the mean energy of the middle 80% of its filled states, over all its element's atoms, and its marks are the means around their 10% and 90% points. Its count includes its share of the bonds, so a formally empty shell has one too.", "Energies are from the valence-band top, and states are counted down to −17 eV. A shell may have gaps between its marks, so its centre is a mean and needn't be a level. Weight in a distant band can pull a mark far out, and the centre too.", "The shares of the highest filled and the lowest empty state are means over any states that are degenerate with them. Those within 0.3 eV can differ, since a flatter band nearby can outweigh that state.", "The rest of the states lies in shells that aren't named, such as most elements' outer s, or in no orbital, as between the atoms. Most metals' empty p shells aren't projected on, so their neighbours' counts and shares take in part of that weight.", "The empty d shell of Sr is projected on for the shares, and not for the counts.", "The d shell of Sr is wide enough to take in part of the neighbours' states, so its weight in the filled states can be too high.", "The remaining notes are on the crystal's structure and ground state.", "The gap in r²SCAN is typically 20 to 30% too narrow, by our tests."], "values": {"filled_shells": {"S 3p": {"electrons_per_atom": 5.5, "centre_eV": -1.47, "lower_mark_eV": -2.8, "upper_mark_eV": -0.5}}, "shares_within_0.3_eV_of_the_valence_band_top_percent": {"S 3p": 94, "Sr 4d": 4, "the rest": 2}, "shares_within_0.3_eV_of_the_conduction_band_bottom_percent": {"Sr 4d": 85, "S 3p": 4, "the rest": 12}, "shares_of_the_highest_filled_state_percent": {"S 3p": 96, "Sr 4d": 2, "the rest": 2}, "shares_of_the_lowest_empty_state_percent": {"Sr 4d": 88, "S 3p": 1, "the rest": 10}}, "structure": {"cell": {"a": 8.663, "b": 4.122, "c": 16.564}, "sites": [["Sr", "4c", 0.0934, 0.25, 0.2178], ["Sr", "4c", 0.2161, 0.25, 0.9516], ["Mg", "4c", 0.1081, 0.25, 0.6247], ["S", "4c", 0.0357, 0.25, 0.4031], ["S", "4c", 0.1648, 0.25, 0.7695], ["S", "4c", 0.3679, 0.25, 0.5723]], "relaxed_in": "r²SCAN", "starting_structure": "a calculated one from the Open Quantum Materials Database"}, "ground_state": {"method": "r²SCAN", "program": "our DFT code", "energy_above_hull_meV_per_atom": 58, "magnetic_order": "none"}, "run_times": {"this_property": ["Our DFT code, r²SCAN single point with density of states, 2 runs (24 atoms, 54 k-points, 392-point k-mesh for the density of states): 52 to 56 s each on 16 vCPUs (AMD EPYC).", "Of these, the runs added for the analysis of the shells (methods run: r²SCAN) used 15 vCPU-minutes.", "Of these, the runs added for the analysis of the band edges (methods run: r²SCAN) used 14 vCPU-minutes.", "A calculation may also rest on runs that weren't added for it."]}}